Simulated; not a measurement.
{"formula": "NaCm2F9", "space_group": "Cc", "property": "relaxed structure and formation energy", "method": {"name": "r²SCAN", "program": "dft", "known_error": "On compounds of Pa to Cm in our tests, with or without rVV10, it missed over 50 measured formation enthalpies by 0.07 to 0.08 eV per atom and 147 volumes by 2.2% on average."}, "notes": ["DFT took every step of the relaxation. No distortion of lower symmetry was looked for, except any that an order of spins or orbitals brings, so the crystal may be unstable against one.", "The values with spin–orbit coupling rest on a further run, with no atom moved and the spins started along c. All the others leave it out. With Pa to Cm we haven't tested the coupling's effect on the formation energy against measurement, and it can differ much between functionals and between programs.", "The hull is built from a list of measured and predicted phases of these elements, in the same method. Most of those were relaxed by a learned potential and then loosely by DFT, which in a few left the potential's cell as it was.", "In our tests the cohesive energies of Th to Cm missed by up to 1 eV per atom.", "The density takes Cm's mass number as 247.", "A label such as Cm1 counts that element's sites, in the structure's order.", "The formation energy is relative to bcc Na, antiferromagnetic distorted double hcp Cm and F₂ molecules.", "Nearly all the compounds of Cm from which the hull is built are copies of like elements' compounds, so a missing competing phase is likelier than usual.", "A partly filled 5f shell has several states in r²SCAN, and a calculation can end in one that is up to 0.1 eV per atom above the lowest, with another gap and another ranking of the magnetic orders.", "The moments on curium are the spins alone, without the orbital moment, which opposes the spin and is usually as large or larger. The real moments on curium, and their order, may be quite different, or they may vanish.", "Curium has no stable isotope, so this crystal is radioactive.", "With spin–orbit coupling a gap in r²SCAN is usually too narrow, so it needn't be nearer the real one than the gap without.", "r²SCAN can choose the wrong magnetic order, or give one to a crystal that really has none."], "structure": {"cell": {"a": 11.421, "b": 6.945, "c": 8.516, "beta": 104.75}, "sites": [["Na", "4a", 0, 0.1119, 0], ["Cm", "4a", 0.1765, 0.3961, 0.4064], ["Cm", "4a", 0.2752, 0.1062, 0.798], ["F", "4a", 0.1141, 0.1132, 0.2708], ["F", "4a", 0.1192, 0.1724, 0.5674], ["F", "4a", 0.1243, 0.2663, 0.8624], ["F", "4a", 0.1415, 0.4533, 0.1382], ["F", "4a", 0.2982, 0.0479, 0.0589], ["F", "4a", 0.3271, 0.2278, 0.3454], ["F", "4a", 0.3302, 0.3245, 0.6299], ["F", "4a", 0.3352, 0.3961, 0.9221], ["F", "4a", 0.4734, 0.0752, 0.8444]], "relaxed_in": "r²SCAN", "before_relaxation": {"source": "a guess, made by putting other elements into another crystal's structure, with its cell estimated from like compounds, by learned potentials and a fit to DFT's volumes", "space_group": "Cc", "cell": {"a": 11.445, "b": 6.94, "c": 8.549, "beta": 102.89}, "sites": [["Na", "4a", 0, 0.1036, 0], ["Cm", "4a", 0.1795, 0.4064, 0.4076], ["Cm", "4a", 0.2779, 0.0943, 0.7853], ["F", "4a", 0.1183, 0.1118, 0.2665], ["F", "4a", 0.1241, 0.1726, 0.5658], ["F", "4a", 0.1276, 0.2684, 0.8667], ["F", "4a", 0.1482, 0.4559, 0.1412], ["F", "4a", 0.3048, 0.0509, 0.0517], ["F", "4a", 0.3312, 0.2243, 0.3365], ["F", "4a", 0.3348, 0.3214, 0.6223], ["F", "4a", 0.3375, 0.3958, 0.9151], ["F", "4a", 0.4788, 0.0839, 0.846]]}}, "values": {"formation_energy_eV_per_atom": -3.394, "energy_above_hull_meV_per_atom": 0, "cohesive_energy_eV_per_atom": 4.77, "band_gap_eV": 0.16, "gap_is_direct": false, "least_direct_gap_eV": 0.19, "density_g_per_cm3": 7.0, "volume_Å3_per_atom": 13.61, "magnetic_order": "ferromagnetic", "kind_of_order_is_decided_in_this_method": true, "net_moment_μB_per_formula_unit": 12.0, "formation_energy_with_spin_orbit_eV_per_atom": -3.436, "band_gap_with_spin_orbit_eV": 0.0, "dimensions_of_bonding": 3, "is_polar": true, "nearest_neighbours_Å": {"Cm–F": 2.21, "Na–F": 2.32}, "neighbours": {"Na": "8 F (6 at 2.32 to 2.50 and 2 at 2.94 to 3.04 Å) [1 more F at 3.34 Å]", "Cm1 and Cm2": "9 F at 2.21 to 2.42 Å", "F1": "2 Cm at 2.30 and 2.35 Å and 2 Na at 2.34 and 3.04 Å", "F2, F3, F6, F7 and F8": "2 Cm at 2.23 to 2.42 Å and 1 Na at 2.32 to 2.50 Å", "F4": "2 Cm at 2.25 and 2.36 Å (155° apart) and 1 Na at 2.94 Å", "F5 and F9": "2 Cm at 2.21 to 2.37 Å (159 to 169° apart)"}, "shortest_distances_of_other_pairs_Å": {"Na–Cm": 3.58, "Cm–Cm": 3.81}, "lowest_mixture_of_other_formulas": [{"formula": "Cm4F15", "space_group": "R-3c", "share_of_atoms": 0.594, "formation_energy_eV_per_atom": -3.625, "structure_is_by_analogy": true}, {"formula": "Na2CmF6", "space_group": "P-3", "share_of_atoms": 0.375, "formation_energy_eV_per_atom": -3.296, "structure_is_by_analogy": true}, {"formula": "F2", "space_group": "C2/c", "share_of_atoms": 0.031, "formation_energy_eV_per_atom": -0.048, "structure_is_from": "the Materials Project"}], "energy_above_that_mixture_meV_per_atom": -3}, "notes_on_the_results": {"notes": ["Through its 8 F, Na shares a face with 1 Cm, edges with 5 Cm, and corners with 2 Na and 3 Cm. Through its 9 F, Cm1 shares a face with 1 Na, edges with 3 Na and 3 Cm, and corners with 3 Cm. Through its 9 F, Cm2 shares edges with 2 Na and 3 Cm, and corners with 3 Na and 3 Cm.", "Another structure of this formula, one built by analogy with a form of NaTh₂F₉, in space group I-42m, lies 19 meV per atom above the crystal.", "The relaxed crystal is itself among the listed phases, one built by analogy with a form of NaU₂F₉.", "The band gap is indirect, from Γ to a point near k = (0, 0.51, 0). Both edges of the gap belong to the majority spin. The least direct gap within one spin lies at Γ. r²SCAN puts the filled 5f levels of curium too high and the empty ones too low, so the real gap may be much wider than r²SCAN's, as it was by 1.5 to 2 eV in our tests of three dioxides. Here k is in the reciprocal axes of the conventional cell.", "With spin–orbit coupling any gap is at most 0.05 eV."]}, "run_times": {"relaxation_and_ground_state": ["r²SCAN single point (24 atoms, 30 k-points, spin-polarised): 77 s on 4 vCPUs (AMD EPYC).", "r²SCAN single point, 18 runs (spin-polarised): from 22 s (24 atoms, 72 k-points, light settings) to 18 min (96 atoms, 18 k-points, light settings) on 16 vCPUs, summing to 43 min.", "r²SCAN single point (96 atoms, 50 k-points, spin-polarised): 18 min on 32 vCPUs (AMD EPYC).", "r²SCAN relaxation (24 atoms, 147 k-points, spin-polarised, 14 steps): 23 min on 16 vCPUs (Intel Xeon).", "r²SCAN single point with band energies, 3 runs (24 atoms, spin-polarised): from 35 s (36 k-points, bands at 14 k-points) to 6.0 min (200 k-points, bands at 115 k-points) on 16 vCPUs, summing to 11 min.", "r²SCAN+SOC single point with band energies (24 atoms, 36 k-points, bands at 14 k-points): 3.3 min on 16 vCPUs (AMD EPYC).", "Together these used 31 vCPU-hours."]}}